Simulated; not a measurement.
{"series": "Monolayers of α-In₂Se₃'s type, with Se–In–Se–In–X from the bottom", "what_changes": "the element X", "about": "These values are gathered from the members' own records, and the series may have further members that aren't given here. A pair of members is compared in the methods that have both. The methods disagree on it if two put it in opposite orders, each by more than any stated margin, and it's otherwise too close to tell if one is within that margin. Signs are counted likewise. A percentage is null where the mean size is within the margin. Agreement between methods doesn't show that they're right.", "quantities": [{"quantity": "the size of the polarisation, in pC/m", "methods_and_checks": ["Plane-wave PAW DFT in VASP, for free-standing layers with static nuclei, each in its method's own structure. Any values in HSE06 or the RPA are instead single points on the r²SCAN+rVV10 structures. Each layer's type of structure is assumed, and it may never have been made in that form. The cell is hexagonal, with 5 atoms. In the polar form the planes are stacked as AbBcA from the bottom, so that the lower metal is fourfold and the upper one sixfold, and reversal swaps those. The polar shift is the middle anion's height over the metals' mean. A metal counts as sixfold if its second distance to that anion is under 1.38 times its first, unless both metals' are over 1.3 times and they have slid over 0.3 of the lattice constant from the stacking AbCaB. The barrier is the top of the path over the polar form, with that form's lattice held. Polarisations, energies and gaps weren't checked against measurements. r²SCAN+rVV10's polar displacements are 21% off those measured in bulk crystals."], "members": [{"member": "In₂Se₂Te (Se–In–Se–In–Te from the bottom)", "note": "In r²SCAN+rVV10 and r²SCAN another form lies lower. Its two polarities differ, and r²SCAN+rVV10's barrier back is 70 meV. In r²SCAN+rVV10, r²SCAN, PBEsol and LDA its energies are single points with 18×18 k-points, which is finer than in most cases. In r²SCAN+rVV10, PBEsol, PBEsol with spin–orbit coupling and LDA a gap is under 0.15 eV, or closed. So small a gap is rough, since the k-mesh and the smearing can move it by a few hundredths of an eV or more. Its own record lists a doubt.", "r²SCAN+rVV10": 8.76, "r²SCAN": 8.5, "PBEsol": 7.45, "LDA": 7.56, "HSE06": 9.08}, {"member": "In₂Se₃", "note": "In r²SCAN+rVV10, PBEsol and LDA another form lies lower. In LDA its path has a deeper well, and so a climb that is greater than the barrier. In PBEsol and LDA its energies are single points with 18×18 k-points, which is finer than in most cases.", "r²SCAN+rVV10": 12.06, "r²SCAN": 11.89, "PBEsol": 10.91, "LDA": 11.19, "HSE06": 12.36}], "agreement": {"margin": 0.1, "all methods": {"on_each_member's_sign": {"agree": 2, "disagree": 0}, "on_each_pair's_order": {"agree": 1, "disagree": 0}}, "r²SCAN against r²SCAN+rVV10": {"on_each_member's_sign": {"agree": 2, "disagree": 0}, "on_each_pair's_order": {"agree": 1, "disagree": 0}, "mean_difference": -0.215, "mean_absolute_difference_as_percent_of_the_mean_size": 2.1, "mean_absolute_difference_in_changes_between_members_as_percent_of_their_mean_size": 2.7}, "PBEsol against r²SCAN+rVV10": {"on_each_member's_sign": {"agree": 2, "disagree": 0}, "on_each_pair's_order": {"agree": 1, "disagree": 0}, "mean_difference": -1.23, "mean_absolute_difference_as_percent_of_the_mean_size": 11.8, "mean_absolute_difference_in_changes_between_members_as_percent_of_their_mean_size": 4.8}, "LDA against r²SCAN+rVV10": {"on_each_member's_sign": {"agree": 2, "disagree": 0}, "on_each_pair's_order": {"agree": 1, "disagree": 0}, "mean_difference": -1.04, "mean_absolute_difference_as_percent_of_the_mean_size": 9.9, "mean_absolute_difference_in_changes_between_members_as_percent_of_their_mean_size": 10.0}, "HSE06 against r²SCAN+rVV10": {"on_each_member's_sign": {"agree": 2, "disagree": 0}, "on_each_pair's_order": {"agree": 1, "disagree": 0}, "mean_difference": 0.31, "mean_absolute_difference_as_percent_of_the_mean_size": 3.0, "mean_absolute_difference_in_changes_between_members_as_percent_of_their_mean_size": 0.6}}}, {"quantity": "the barrier to uniform reversal with the lattice held, in meV per cell", "methods_and_checks": ["Plane-wave PAW DFT in VASP, for free-standing layers with static nuclei, each in its method's own structure. Any values in HSE06 or the RPA are instead single points on the r²SCAN+rVV10 structures. Each layer's type of structure is assumed, and it may never have been made in that form. The cell is hexagonal, with 5 atoms. In the polar form the planes are stacked as AbBcA from the bottom, so that the lower metal is fourfold and the upper one sixfold, and reversal swaps those. The polar shift is the middle anion's height over the metals' mean. A metal counts as sixfold if its second distance to that anion is under 1.38 times its first, unless both metals' are over 1.3 times and they have slid over 0.3 of the lattice constant from the stacking AbCaB. The barrier is the top of the path over the polar form, with that form's lattice held. Polarisations, energies and gaps weren't checked against measurements. r²SCAN+rVV10's polar displacements are 21% off those measured in bulk crystals."], "members": [{"member": "In₂Se₂Te (Se–In–Se–In–Te from the bottom)", "note": "In r²SCAN+rVV10 and r²SCAN another form lies lower. Its two polarities differ, and r²SCAN+rVV10's barrier back is 70 meV. In r²SCAN+rVV10, r²SCAN, PBEsol and LDA its energies are single points with 18×18 k-points, which is finer than in most cases. In r²SCAN+rVV10, PBEsol, PBEsol with spin–orbit coupling and LDA a gap is under 0.15 eV, or closed. So small a gap is rough, since the k-mesh and the smearing can move it by a few hundredths of an eV or more. Its own record lists a doubt.", "r²SCAN+rVV10": 68.7, "r²SCAN": 106.68, "PBEsol": 69.6, "LDA": 63.76, "HSE06": 122.17}, {"member": "In₂Se₃", "note": "In r²SCAN+rVV10, PBEsol and LDA another form lies lower. In LDA its path has a deeper well, and so a climb that is greater than the barrier. In PBEsol and LDA its energies are single points with 18×18 k-points, which is finer than in most cases.", "r²SCAN+rVV10": 36.13, "r²SCAN": 56.67, "PBEsol": 40.76, "LDA": 37.96, "HSE06": 75.16, "RPA@PBEsol": 35.7}], "agreement": {"margin": 0.5, "all methods": {"on_each_member's_sign": {"agree": 2, "disagree": 0}, "on_each_pair's_order": {"agree": 1, "disagree": 0}}, "r²SCAN against r²SCAN+rVV10": {"on_each_member's_sign": {"agree": 2, "disagree": 0}, "on_each_pair's_order": {"agree": 1, "disagree": 0}, "mean_difference": 29.3, "mean_absolute_difference_as_percent_of_the_mean_size": 55.8, "mean_absolute_difference_in_changes_between_members_as_percent_of_their_mean_size": 53.5}, "PBEsol against r²SCAN+rVV10": {"on_each_member's_sign": {"agree": 2, "disagree": 0}, "on_each_pair's_order": {"agree": 1, "disagree": 0}, "mean_difference": 2.76, "mean_absolute_difference_as_percent_of_the_mean_size": 5.3, "mean_absolute_difference_in_changes_between_members_as_percent_of_their_mean_size": 11.5}, "LDA against r²SCAN+rVV10": {"on_each_member's_sign": {"agree": 2, "disagree": 0}, "on_each_pair's_order": {"agree": 1, "disagree": 0}, "mean_difference": -1.56, "mean_absolute_difference_as_percent_of_the_mean_size": 6.5, "mean_absolute_difference_in_changes_between_members_as_percent_of_their_mean_size": 20.8}, "HSE06 against r²SCAN+rVV10": {"on_each_member's_sign": {"agree": 2, "disagree": 0}, "on_each_pair's_order": {"agree": 1, "disagree": 0}, "mean_difference": 46.2, "mean_absolute_difference_as_percent_of_the_mean_size": 88.2, "mean_absolute_difference_in_changes_between_members_as_percent_of_their_mean_size": 44.3}}}, {"quantity": "the energy with sixfold metals and the middle anion centred (AbCaB) over the polar form's, on that form's lattice, in meV per cell", "methods_and_checks": ["Plane-wave PAW DFT in VASP, for free-standing layers with static nuclei, each in its method's own structure. Any values in HSE06 or the RPA are instead single points on the r²SCAN+rVV10 structures. Each layer's type of structure is assumed, and it may never have been made in that form. The cell is hexagonal, with 5 atoms. In the polar form the planes are stacked as AbBcA from the bottom, so that the lower metal is fourfold and the upper one sixfold, and reversal swaps those. The polar shift is the middle anion's height over the metals' mean. A metal counts as sixfold if its second distance to that anion is under 1.38 times its first, unless both metals' are over 1.3 times and they have slid over 0.3 of the lattice constant from the stacking AbCaB. The barrier is the top of the path over the polar form, with that form's lattice held. Polarisations, energies and gaps weren't checked against measurements. r²SCAN+rVV10's polar displacements are 21% off those measured in bulk crystals."], "members": [{"member": "In₂Se₂Te (Se–In–Se–In–Te from the bottom)", "note": "In r²SCAN+rVV10 and r²SCAN another form lies lower. Its two polarities differ, and r²SCAN+rVV10's barrier back is 70 meV. In r²SCAN+rVV10, r²SCAN, PBEsol and LDA its energies are single points with 18×18 k-points, which is finer than in most cases. In r²SCAN+rVV10, PBEsol, PBEsol with spin–orbit coupling and LDA a gap is under 0.15 eV, or closed. So small a gap is rough, since the k-mesh and the smearing can move it by a few hundredths of an eV or more. Its own record lists a doubt.", "r²SCAN+rVV10": 200.56, "r²SCAN": 270.52, "PBEsol": 162.04, "LDA": 122.21, "HSE06": 320.85}, {"member": "In₂Se₃", "note": "In r²SCAN+rVV10, PBEsol and LDA another form lies lower. In LDA its path has a deeper well, and so a climb that is greater than the barrier. In PBEsol and LDA its energies are single points with 18×18 k-points, which is finer than in most cases.", "r²SCAN+rVV10": 88.73, "r²SCAN": 152.19, "PBEsol": 70.8, "LDA": 43.89, "HSE06": 198.87}], "agreement": {"margin": 0.5, "all methods": {"on_each_member's_sign": {"agree": 2, "disagree": 0}, "on_each_pair's_order": {"agree": 1, "disagree": 0}}, "r²SCAN against r²SCAN+rVV10": {"on_each_member's_sign": {"agree": 2, "disagree": 0}, "on_each_pair's_order": {"agree": 1, "disagree": 0}, "mean_difference": 66.7, "mean_absolute_difference_as_percent_of_the_mean_size": 46.1, "mean_absolute_difference_in_changes_between_members_as_percent_of_their_mean_size": 5.8}, "PBEsol against r²SCAN+rVV10": {"on_each_member's_sign": {"agree": 2, "disagree": 0}, "on_each_pair's_order": {"agree": 1, "disagree": 0}, "mean_difference": -28.2, "mean_absolute_difference_as_percent_of_the_mean_size": 19.5, "mean_absolute_difference_in_changes_between_members_as_percent_of_their_mean_size": 18.4}, "LDA against r²SCAN+rVV10": {"on_each_member's_sign": {"agree": 2, "disagree": 0}, "on_each_pair's_order": {"agree": 1, "disagree": 0}, "mean_difference": -61.6, "mean_absolute_difference_as_percent_of_the_mean_size": 42.6, "mean_absolute_difference_in_changes_between_members_as_percent_of_their_mean_size": 30.0}, "HSE06 against r²SCAN+rVV10": {"on_each_member's_sign": {"agree": 2, "disagree": 0}, "on_each_pair's_order": {"agree": 1, "disagree": 0}, "mean_difference": 115.0, "mean_absolute_difference_as_percent_of_the_mean_size": 79.7, "mean_absolute_difference_in_changes_between_members_as_percent_of_their_mean_size": 9.1}}}, {"quantity": "the polar shift, in Å", "methods_and_checks": ["Plane-wave PAW DFT in VASP, for free-standing layers with static nuclei, each in its method's own structure. Any values in HSE06 or the RPA are instead single points on the r²SCAN+rVV10 structures. Each layer's type of structure is assumed, and it may never have been made in that form. The cell is hexagonal, with 5 atoms. In the polar form the planes are stacked as AbBcA from the bottom, so that the lower metal is fourfold and the upper one sixfold, and reversal swaps those. The polar shift is the middle anion's height over the metals' mean. A metal counts as sixfold if its second distance to that anion is under 1.38 times its first, unless both metals' are over 1.3 times and they have slid over 0.3 of the lattice constant from the stacking AbCaB. The barrier is the top of the path over the polar form, with that form's lattice held. Polarisations, energies and gaps weren't checked against measurements. r²SCAN+rVV10's polar displacements are 21% off those measured in bulk crystals."], "members": [{"member": "In₂Se₂Te (Se–In–Se–In–Te from the bottom)", "note": "In r²SCAN+rVV10 and r²SCAN another form lies lower. Its two polarities differ, and r²SCAN+rVV10's barrier back is 70 meV. In r²SCAN+rVV10, r²SCAN, PBEsol and LDA its energies are single points with 18×18 k-points, which is finer than in most cases. In r²SCAN+rVV10, PBEsol, PBEsol with spin–orbit coupling and LDA a gap is under 0.15 eV, or closed. So small a gap is rough, since the k-mesh and the smearing can move it by a few hundredths of an eV or more. Its own record lists a doubt.", "r²SCAN+rVV10": 0.436, "r²SCAN": 0.437, "PBEsol": 0.461, "LDA": 0.459}, {"member": "In₂Se₃", "note": "In r²SCAN+rVV10, PBEsol and LDA another form lies lower. In LDA its path has a deeper well, and so a climb that is greater than the barrier. In PBEsol and LDA its energies are single points with 18×18 k-points, which is finer than in most cases.", "r²SCAN+rVV10": 0.412, "r²SCAN": 0.413, "PBEsol": 0.429, "LDA": 0.426}], "agreement": {"margin": 0.01, "all methods": {"on_each_member's_sign": {"agree": 2, "disagree": 0}, "on_each_pair's_order": {"agree": 1, "disagree": 0}}, "r²SCAN against r²SCAN+rVV10": {"on_each_member's_sign": {"agree": 2, "disagree": 0}, "on_each_pair's_order": {"agree": 1, "disagree": 0}, "mean_difference": 0.001, "mean_absolute_difference_as_percent_of_the_mean_size": 0.2, "mean_absolute_difference_in_changes_between_members_as_percent_of_their_mean_size": 0.0}, "PBEsol against r²SCAN+rVV10": {"on_each_member's_sign": {"agree": 2, "disagree": 0}, "on_each_pair's_order": {"agree": 1, "disagree": 0}, "mean_difference": 0.021, "mean_absolute_difference_as_percent_of_the_mean_size": 5.0, "mean_absolute_difference_in_changes_between_members_as_percent_of_their_mean_size": 33.3}, "LDA against r²SCAN+rVV10": {"on_each_member's_sign": {"agree": 2, "disagree": 0}, "on_each_pair's_order": {"agree": 1, "disagree": 0}, "mean_difference": 0.0185, "mean_absolute_difference_as_percent_of_the_mean_size": 4.4, "mean_absolute_difference_in_changes_between_members_as_percent_of_their_mean_size": 37.5}}}, {"quantity": "the gap, in eV", "methods_and_checks": ["Plane-wave PAW DFT in VASP, for free-standing layers with static nuclei, each in its method's own structure. Any values in HSE06 or the RPA are instead single points on the r²SCAN+rVV10 structures. Each layer's type of structure is assumed, and it may never have been made in that form. The cell is hexagonal, with 5 atoms. In the polar form the planes are stacked as AbBcA from the bottom, so that the lower metal is fourfold and the upper one sixfold, and reversal swaps those. The polar shift is the middle anion's height over the metals' mean. A metal counts as sixfold if its second distance to that anion is under 1.38 times its first, unless both metals' are over 1.3 times and they have slid over 0.3 of the lattice constant from the stacking AbCaB. The barrier is the top of the path over the polar form, with that form's lattice held. Polarisations, energies and gaps weren't checked against measurements. r²SCAN+rVV10's polar displacements are 21% off those measured in bulk crystals."], "members": [{"member": "In₂Se₂Te (Se–In–Se–In–Te from the bottom)", "note": "In r²SCAN+rVV10 and r²SCAN another form lies lower. Its two polarities differ, and r²SCAN+rVV10's barrier back is 70 meV. In r²SCAN+rVV10, r²SCAN, PBEsol and LDA its energies are single points with 18×18 k-points, which is finer than in most cases. In r²SCAN+rVV10, PBEsol, PBEsol with spin–orbit coupling and LDA a gap is under 0.15 eV, or closed. So small a gap is rough, since the k-mesh and the smearing can move it by a few hundredths of an eV or more. Its own record lists a doubt.", "r²SCAN+rVV10": 0.139, "r²SCAN": 0.174, "PBEsol": -0.009, "PBEsol with spin–orbit coupling": 0.015, "LDA": -0.015, "HSE06": 0.418}, {"member": "In₂Se₃", "note": "In r²SCAN+rVV10, PBEsol and LDA another form lies lower. In LDA its path has a deeper well, and so a climb that is greater than the barrier. In PBEsol and LDA its energies are single points with 18×18 k-points, which is finer than in most cases.", "r²SCAN+rVV10": 1.203, "r²SCAN": 1.196, "PBEsol": 0.796, "PBEsol with spin–orbit coupling": 0.768, "LDA": 0.752, "HSE06": 1.56}], "agreement": {"margin": 0.02, "all methods": {"on_each_member's_sign": {"agree": 1, "disagree": 0, "too_close_to_tell": 1}, "on_each_pair's_order": {"agree": 1, "disagree": 0}}, "r²SCAN against r²SCAN+rVV10": {"on_each_member's_sign": {"agree": 2, "disagree": 0}, "on_each_pair's_order": {"agree": 1, "disagree": 0}, "mean_difference": 0.014, "mean_absolute_difference_as_percent_of_the_mean_size": 3.1, "mean_absolute_difference_in_changes_between_members_as_percent_of_their_mean_size": 3.9}, "PBEsol against r²SCAN+rVV10": {"on_each_member's_sign": {"agree": 1, "disagree": 0, "too_close_to_tell": 1}, "on_each_pair's_order": {"agree": 1, "disagree": 0}, "mean_difference": -0.278, "mean_absolute_difference_as_percent_of_the_mean_size": 41.4, "mean_absolute_difference_in_changes_between_members_as_percent_of_their_mean_size": 24.3}, "PBEsol with spin–orbit coupling against r²SCAN+rVV10": {"on_each_member's_sign": {"agree": 1, "disagree": 0, "too_close_to_tell": 1}, "on_each_pair's_order": {"agree": 1, "disagree": 0}, "mean_difference": -0.28, "mean_absolute_difference_as_percent_of_the_mean_size": 41.7, "mean_absolute_difference_in_changes_between_members_as_percent_of_their_mean_size": 29.2}, "LDA against r²SCAN+rVV10": {"on_each_member's_sign": {"agree": 1, "disagree": 0, "too_close_to_tell": 1}, "on_each_pair's_order": {"agree": 1, "disagree": 0}, "mean_difference": -0.303, "mean_absolute_difference_as_percent_of_the_mean_size": 45.1, "mean_absolute_difference_in_changes_between_members_as_percent_of_their_mean_size": 27.9}, "HSE06 against r²SCAN+rVV10": {"on_each_member's_sign": {"agree": 2, "disagree": 0}, "on_each_pair's_order": {"agree": 1, "disagree": 0}, "mean_difference": 0.318, "mean_absolute_difference_as_percent_of_the_mean_size": 47.4, "mean_absolute_difference_in_changes_between_members_as_percent_of_their_mean_size": 7.3}}}]}